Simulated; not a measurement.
{"formula": "K3TlIn2I6", "space_group": "C2/m", "property": "Bader charges", "method": {"name": "r²SCAN+rVV10, with Bader's analysis of the density", "program": "our DFT code", "known_error": "In our tests on over 100 crystals, our DFT code's and VASP's mean charges of an element differed by 0.01 e in the median, and by about 0.3 e at most, in perchlorates, where our DFT code's match a calculation with all the electrons."}, "notes": ["A Bader charge is not an oxidation state: in a salt it's usually smaller, and in an alloy it also counts how the atoms share the space.", "Our own script averages the atoms' charges, and gives any maximum of the density on a bond between two like atoms of a non-metal or metalloid to those atoms.", "The values leave out spin–orbit coupling.", "The remaining notes are on the crystal's structure and ground state.", "Without spin–orbit coupling, the gap in r²SCAN+rVV10 of a halide of Tl or Pb is typically about 10% too narrow.", "With spin–orbit coupling a gap in r²SCAN+rVV10 is usually too narrow, so it needn't be nearer the real one than the gap without."], "values": {"mean_charges_e": {"K": 0.82, "Tl": 0.6, "In": 0.64, "I": -0.73}, "mean_basin_volumes_Å3": {"K": 22.8, "Tl": 34.1, "In": 33.2, "I": 56.8}}, "structure": {"cell": {"a": 21.561, "b": 4.918, "c": 9.903, "beta": 103.86}, "sites": [["K", "2a", 0, 0, 0], ["K", "4i", 0.3335, 0, 0.6668], ["Tl", "2c", 0, 0, 0.5], ["In", "4i", 0.3331, 0, 0.1665], ["I", "4i", 0.1668, 0, 0.0828], ["I", "4i", 0.1671, 0, 0.5839], ["I", "4i", 0.4998, 0, 0.2489]], "relaxed_in": "r²SCAN+rVV10", "starting_structure": "a calculated one from the Alexandria database"}, "ground_state": {"method": "r²SCAN+rVV10", "program": "our DFT code", "energy_above_hull_meV_per_atom": 34, "magnetic_order": "none"}, "repeats": [{"of": "Bader's analysis", "report": ["The program critic2 divided VASP's r²SCAN+rVV10 density of our DFT code's structure among the atoms by Bader's method.", "Bader charges, in e, as each element's mean: K +0.82, Tl +0.60, In +0.64 and I −0.72."]}], "run_times": {"this_property": ["Our DFT code, r²SCAN+rVV10 single point with Bader charges (12 atoms, 96 k-points): 30 s on 16 vCPUs (Intel Xeon)."]}}